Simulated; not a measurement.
{"series": "Exchange of hydroxide, oxide or water for C₄H₆O₆, to give M(IV) with 1 × L-tartrate, at a net charge of −1", "what_changes": "the element M", "about": "These values are gathered from the members' own records, and the series may have further members that aren't given here. A pair of members is compared in the methods that have both. The methods disagree on it if two put it in opposite orders, each by more than any stated margin, and it's otherwise too close to tell if one is within that margin. Signs are counted likewise. A percentage is null where the mean size is within the margin. Agreement between methods doesn't show that they're right.", "quantities": [{"quantity": "log₁₀ K of exchange, with 12 outer waters", "methods_and_checks": ["Single points in def2-TZVPD and SMD water, with any CCSD(T) in a local approximation (DLPNO) and near its basis limit, on B3LYP-D4's structures and vibrations of the lowest forms that a learned potential proposed, at 25 °C. Any CCSD(T) has ωB97M-V's outer waters. All methods share their arrangements, which scatter by about 6 kJ/mol a solute, so small differences between members may be chance. We found too few measured constants of this sort to check it. As a rough guide, this is the check of our binding constants. Against 553 binding constants that were measured, or follow from measured constants, ωB97M-V's values with 12 outer waters were 2.5 powers of ten off on average (50% of their mean size), with a mean error of +1.8."], "members": [{"member": "Si", "note": "[SiO(OH)₃]⁻ + C₄H₆O₆ ⇌ [Si(C₄H₄O₆)(OH)₃]⁻ + H₂O.", "ωB97M-V": 5.8, "PBE0-D3(BJ)": 3.8, "r²SCAN-D4": 3.1, "CCSD(T)": 5.8}, {"member": "Ge", "note": "[Ge(OH)₅]⁻ + C₄H₆O₆ ⇌ [Ge(C₄H₄O₆)(OH)₃(H₂O)]⁻ + H₂O.", "ωB97M-V": 11.9, "PBE0-D3(BJ)": 12.0, "r²SCAN-D4": 12.1, "CCSD(T)": 10.7}], "agreement": {"margin": 0.5, "all methods": {"on_each_member's_sign": {"agree": 2, "disagree": 0}, "on_each_pair's_order": {"agree": 1, "disagree": 0}}, "PBE0-D3(BJ) against ωB97M-V": {"on_each_member's_sign": {"agree": 2, "disagree": 0}, "on_each_pair's_order": {"agree": 1, "disagree": 0}, "mean_difference": -0.95, "mean_absolute_difference_as_percent_of_the_mean_size": 11.9, "mean_absolute_difference_in_changes_between_members_as_percent_of_their_mean_size": 34.4}, "r²SCAN-D4 against ωB97M-V": {"on_each_member's_sign": {"agree": 2, "disagree": 0}, "on_each_pair's_order": {"agree": 1, "disagree": 0}, "mean_difference": -1.25, "mean_absolute_difference_as_percent_of_the_mean_size": 16.4, "mean_absolute_difference_in_changes_between_members_as_percent_of_their_mean_size": 47.5}, "CCSD(T) against ωB97M-V": {"on_each_member's_sign": {"agree": 2, "disagree": 0}, "on_each_pair's_order": {"agree": 1, "disagree": 0}, "mean_difference": -0.6, "mean_absolute_difference_as_percent_of_the_mean_size": 6.8, "mean_absolute_difference_in_changes_between_members_as_percent_of_their_mean_size": 19.7}}}, {"quantity": "log₁₀ K of exchange, with no outer waters", "methods_and_checks": ["Single points in def2-TZVPD and SMD water, with any CCSD(T) in a local approximation (DLPNO) and near its basis limit, on B3LYP-D4's structures and vibrations of the lowest forms that a learned potential proposed, at 25 °C. Each species' form was chosen by ωB97M-V, allowing for outer waters, and so needn't be its lowest without them, or in another method. We found too few measured constants of this sort to check it. As a rough guide, this is the check of our binding constants. Against 553 binding constants that were measured, or follow from measured constants, ωB97M-V's values with no outer waters were 9.3 powers of ten off on average (185% of their mean size), with a mean error of +9.3."], "members": [{"member": "Si", "note": "[SiO(OH)₃]⁻ + C₄H₆O₆ ⇌ [Si(C₄H₄O₆)(OH)₃]⁻ + H₂O.", "ωB97M-V": 10.8, "PBE0-D3(BJ)": 10.7, "r²SCAN-D4": 10.7, "LC-ωPBE-D3(BJ)": 11.5, "CCSD(T)": 10.8}, {"member": "Ge", "note": "[Ge(OH)₅]⁻ + C₄H₆O₆ ⇌ [Ge(C₄H₄O₆)(OH)₃(H₂O)]⁻ + H₂O.", "ωB97M-V": 9.3, "PBE0-D3(BJ)": 9.0, "r²SCAN-D4": 9.6, "LC-ωPBE-D3(BJ)": 9.1, "CCSD(T)": 8.2}], "agreement": {"margin": 0.5, "all methods": {"on_each_member's_sign": {"agree": 2, "disagree": 0}, "on_each_pair's_order": {"agree": 1, "disagree": 0}}, "PBE0-D3(BJ) against ωB97M-V": {"on_each_member's_sign": {"agree": 2, "disagree": 0}, "on_each_pair's_order": {"agree": 1, "disagree": 0}, "mean_difference": -0.2, "mean_absolute_difference_as_percent_of_the_mean_size": 2.0, "mean_absolute_difference_in_changes_between_members_as_percent_of_their_mean_size": 13.3}, "r²SCAN-D4 against ωB97M-V": {"on_each_member's_sign": {"agree": 2, "disagree": 0}, "on_each_pair's_order": {"agree": 1, "disagree": 0}, "mean_difference": 0.1, "mean_absolute_difference_as_percent_of_the_mean_size": 2.0, "mean_absolute_difference_in_changes_between_members_as_percent_of_their_mean_size": 26.7}, "LC-ωPBE-D3(BJ) against ωB97M-V": {"on_each_member's_sign": {"agree": 2, "disagree": 0}, "on_each_pair's_order": {"agree": 1, "disagree": 0}, "mean_difference": 0.25, "mean_absolute_difference_as_percent_of_the_mean_size": 4.5, "mean_absolute_difference_in_changes_between_members_as_percent_of_their_mean_size": 60.0}, "CCSD(T) against ωB97M-V": {"on_each_member's_sign": {"agree": 2, "disagree": 0}, "on_each_pair's_order": {"agree": 1, "disagree": 0}, "mean_difference": -0.55, "mean_absolute_difference_as_percent_of_the_mean_size": 5.5, "mean_absolute_difference_in_changes_between_members_as_percent_of_their_mean_size": 73.3}}}, {"quantity": "the product's shortest bond from the centre to that ligand, in Å", "methods_and_checks": ["B3LYP-D4 in C-PCM water, with no outer waters. Each species' form was chosen by ωB97M-V, allowing for outer waters, and so needn't be its lowest without them, or in another method."], "members": [{"member": "Si", "note": "In [Si(C₄H₄O₆)(OH)₃]⁻.", "B3LYP-D4": 1.698}, {"member": "Ge", "note": "In [Ge(C₄H₄O₆)(OH)₃(H₂O)]⁻.", "B3LYP-D4": 1.865}]}]}